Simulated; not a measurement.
{"material": "amorphous Be₀.₅Hf₀.₅O₀.₉₁N₀.₃₉ on monolayer MoS₂", "family": "amorphous insulators on monolayer channels", "design": {"channel": "MoS2", "host": "Hf", "guest": "Be", "share": 0.5, "nitrogen": 0.3}, "what": "one periodic stack of amorphous Be₀.₅Hf₀.₅O₀.₉₁N₀.₃₉ and monolayer MoS₂, with two interfaces", "formula": "Be29Hf29Mo12H8N24O55S24", "method": "A stack is periodic, with one perfect trigonal prismatic sheet of 12 formula units between the two faces of a film of the insulator. The film was melted and quenched alone by the learned potential PET-MAD, with every mass set to 25 u, and four hydrogens on each face, which extra anions balance (two H₂O in an oxide). Restraints kept it within 21 Å, the anions apart, and each hydrogen on an anion near its face. That potential, with D3's dispersion, laid the sheet on the film and set the stack's height. Then r²SCAN+rVV10 relaxed its atoms for up to about eight steps at Γ, and r²SCAN at one other k-point lined up the sheet and the film's middle by the potentials at their atoms. The insulator's edges are medians over 6 cells of the glass alone, which PET-MAD quenched and r²SCAN relaxed. They are from PBE0 with 1/ε∞ of exact exchange, in one snapshot of PET-MAD's zero-point and 300 K vibrations. The sheet is cut from the 2H crystal, as r²SCAN+rVV10 relaxes that. Its edges are the free sheet's in HSE06, each moved as spin–orbit coupling moves r²SCAN's. The code is our DFT code, but for the crystal, the spin–orbit shifts and the glass's ε∞, which are VASP's.", "check_against_measurements": {"summary": "This method failed its check, against 20 barriers for holes by photoemission on MoS₂ and WS₂ of one or more layers. A change of insulator was 1.31 eV off (root mean square), where 0.5 was allowed and predicting no change gives 1.28. The values were 1.0 eV off, and the worst, one each of TiO₂ and ZnO, 2.5 eV. Three changes of channel on silica were 0.95 eV off, against 0.57. Six conduction edges by internal photoemission were from 0.4 eV too low to 1.4 eV too high. These figures are from before hydrogen was tethered to the anions in the melt. The channel's gap, which the barrier for electrons subtracts, is unchecked, as are the density, the permittivity and the bonds.", "properties": {}}, "caveats": ["The barriers rest on the dipoles of the film's faces, which the potential and the assumed amount of hydrogen set, and the standard errors leave that out. The potential feels no long-range field, and nothing keeps a film unpolarised. So a stack's barriers are for the film's middle, between faces whose own can differ by 2 eV. An insulator that is grown on a sheet may meet it quite differently, and its screening of the sheet's gap isn't included.", "A stack has a gap if r²SCAN gives it over 0.3 eV at its one k-point. The others are averaged in, and the mean is unsound if they are the majority.", "By our own rule, a cell is partly crystallised if its cations' strongest Bragg peak is over half a perfect crystal's. Glassy ones have 0.15 to 0.4 of it, and some lie between.", "The hybrid's gaps of these glasses can miss those of real films by about 2 eV either way. Silica's is 9.9 eV against a measured 8.9 (Afanas'ev and Stesmans, 2000).", "The quick quench leaves defects in some films, such as molecules of water, or silicon with under four anions."], "against_photoemission": "This very pair wasn't compared. In the check's Hf₀.₆₄Al₀.₃₆O₁.₈₂ on multilayer MoS₂, the barrier for holes is 0.34 eV below one group's measured value. In the check's HfO₂ on multilayer MoS₂, the barrier for holes is 0.19 eV above the median of 2 series of measurements (whose values span 0.2 eV). Nitrogen moves the valence edge, and this design may miss by another amount.", "this_stack": {"electron_barrier_ev": 1.763, "hole_barrier_ev": 0.924, "r2scan_gap_at_one_k_point_ev": 1.86}, "mean_of_all_stacks": {"electron_barrier_ev": 2.311, "hole_barrier_ev": 0.383, "percent_with_a_gap": 100.0}, "partly_crystallised": false, "strongest_bragg_peak_of_the_cations": 0.155, "closest_pair_across_without_hydrogen": {"atoms": "S–Be", "angstrom": 2.79}, "hydrogens_on_no_anion": 0, "oxygens_with_two_or_more_hydrogens": 0, "quench_ps": 14.7, "structure_from_learned_potential": {"lattice_angstrom": [[11.0, 0.0, 0.0], [-5.5, 9.526, 0.0], [0.0, 0.0, 22.628]], "sites_fractional": [["Mo", 0.1773, 0.6187, 0.0542], ["S", 0.8421, 0.2843, 0.9878], ["S", 0.8476, 0.2877, 0.1248], ["Mo", 0.342, 0.9517, 0.0565], ["S", 0.0095, 0.6193, 0.9863], ["S", 0.0122, 0.62, 0.1236], ["Mo", 0.1764, 0.118, 0.0562], ["S", 0.8442, 0.787, 0.9872], ["S", 0.8459, 0.786, 0.1251], ["Mo", 0.3456, 0.4522, 0.0555], ["S", 0.0099, 0.1172, 0.987], ["S", 0.0125, 0.1211, 0.1248], ["Mo", 0.5127, 0.7866, 0.0562], ["S", 0.1809, 0.4515, 0.9861], ["S", 0.1775, 0.452, 0.1227], ["Mo", 0.5112, 0.2862, 0.0569], ["S", 0.1773, 0.9529, 0.9869], ["S", 0.1758, 0.9518, 0.125], ["Mo", 0.6787, 0.6203, 0.0562], ["S", 0.3439, 0.2833, 0.9879], ["S", 0.3434, 0.2859, 0.1251], ["Mo", 0.8454, 0.9525, 0.0571], ["S", 0.5129, 0.6206, 0.9874], ["S", 0.5106, 0.6192, 0.1248], ["Mo", 0.6791, 0.1185, 0.0578], ["S", 0.3468, 0.7887, 0.9872], ["S", 0.3432, 0.7853, 0.1235], ["Mo", 0.8446, 0.453, 0.0558], ["S", 0.5113, 0.1167, 0.9905], ["S", 0.5089, 0.1181, 0.1256], ["Mo", 0.0105, 0.7862, 0.0555], ["S", 0.6768, 0.4529, 0.9875], ["S", 0.6792, 0.4539, 0.1249], ["Mo", 0.0114, 0.2847, 0.0549], ["S", 0.6807, 0.9537, 0.9887], ["S", 0.6782, 0.9518, 0.1263], ["O", 0.4131, 0.4072, 0.8609], ["O", 0.2774, 0.9017, 0.5606], ["N", 0.8941, 0.8702, 0.478], ["Hf", 0.4985, 0.8175, 0.6904], ["O", 0.5079, 0.8876, 0.5322], ["O", 0.9006, 0.1282, 0.6122], ["N", 0.7702, 0.5138, 0.6508], ["Hf", 0.793, 0.7455, 0.5454], ["O", 0.9118, 0.6477, 0.552], ["Be", 0.7053, 0.362, 0.6192], ["Hf", 0.4861, 0.6824, 0.5704], ["O", 0.1218, 0.1783, 0.3344], ["N", 0.2093, 0.9942, 0.6923], ["O", 0.5539, 0.2276, 0.8724], ["Be", 0.2609, 0.2291, 0.6266], ["O", 0.1792, 0.9063, 0.3583], ["O", 0.6024, 0.5713, 0.5813], ["Hf", 0.3251, 0.0601, 0.4172], ["N", 0.1289, 0.2198, 0.8251], ["Hf", 0.1447, 0.9314, 0.6119], ["O", 0.0376, 0.2651, 0.4822], ["Hf", 0.7153, 0.8822, 0.428], ["Be", 0.9162, 0.6239, 0.6211], ["O", 0.5991, 0.3333, 0.5679], ["Be", 0.1897, 0.9379, 0.2857], ["N", 0.0573, 0.7145, 0.6609], ["Be", 0.3279, 0.6551, 0.7809], ["Be", 0.2516, 0.7479, 0.2726], ["N", 0.7742, 0.3761, 0.3877], ["O", 0.3755, 0.5482, 0.2965], ["N", 0.3761, 0.6693, 0.8514], ["Be", 0.4094, 0.8319, 0.8671], ["O", 0.5705, 0.9615, 0.8708], ["Hf", 0.1533, 0.4765, 0.4938], ["Be", 0.9668, 0.1077, 0.3566], ["Hf", 0.1566, 0.592, 0.6564], ["O", 0.4837, 0.2128, 0.4651], ["O", 0.0694, 0.3758, 0.2874], ["O", 0.5141, 0.9897, 0.6349], ["Hf", 0.031, 0.0844, 0.5138], ["O", 0.5545, 0.0756, 0.7785], ["O", 0.0698, 0.5213, 0.5759], ["O", 0.8137, 0.0478, 0.5028], ["Be", 0.2557, 0.8232, 0.5021], ["O", 0.674, 0.535, 0.3328], ["Be", 0.0544, 0.0795, 0.2764], ["Hf", 0.8236, 0.2199, 0.4533], ["N", 0.0007, 0.1155, 0.7193], ["O", 0.2842, 0.4957, 0.7619], ["Hf", 0.1892, 0.7114, 0.3926], ["O", 0.3604, 0.147, 0.7931], ["Be", 0.5024, 0.9429, 0.4667], ["O", 0.9757, 0.4514, 0.7128], ["Be", 0.4035, 0.8877, 0.585], ["O", 0.3925, 0.3828, 0.3901], ["Be", 0.5877, 0.452, 0.5387], ["Hf", 0.2563, 0.4415, 0.8462], ["O", 0.3496, 0.7325, 0.6135], ["N", 0.565, 0.7085, 0.3787], ["O", 0.1442, 0.0541, 0.447], ["Hf", 0.8614, 0.5387, 0.3277], ["O", 0.8565, 0.9805, 0.8208], ["Be", 0.8911, 0.3491, 0.8165], ["Hf", 0.8606, 0.7993, 0.8068], ["N", 0.6768, 0.6562, 0.8433], ["Hf", 0.4636, 0.5527, 0.4434], ["N", 0.5953, 0.4563, 0.7446], ["O", 0.634, 0.0135, 0.4253], ["O", 0.9668, 0.6864, 0.7855], ["N", 0.1789, 0.1255, 0.5766], ["O", 0.8888, 0.4297, 0.2621], ["Be", 0.8813, 0.5028, 0.4334], ["O", 0.1489, 0.3996, 0.6627], ["Be", 0.2652, 0.0077, 0.831], ["O", 0.9126, 0.0856, 0.2647], ["O", 0.1452, 0.6706, 0.4877], ["N", 0.9602, 0.6609, 0.404], ["Be", 0.5052, 0.0632, 0.8492], ["O", 0.0915, 0.6484, 0.3091], ["Be", 0.5429, 0.6944, 0.8316], ["Be", 0.5769, 0.2326, 0.5184], ["Hf", 0.8435, 0.5186, 0.7363], ["O", 0.7816, 0.3998, 0.8087], ["O", 0.211, 0.6201, 0.2286], ["Hf", 0.6404, 0.5961, 0.6782], ["N", 0.326, 0.3054, 0.687], ["Be", 0.9707, 0.1375, 0.7948], ["O", 0.3676, 0.7829, 0.3289], ["N", 0.6738, 0.8412, 0.6121], ["N", 0.8023, 0.7648, 0.7195], ["Hf", 0.6886, 0.0057, 0.798], ["Be", 0.5855, 0.1396, 0.6639], ["Hf", 0.1522, 0.8174, 0.7398], ["O", 0.3081, 0.913, 0.2583], ["Hf", 0.4941, 0.0119, 0.3042], ["O", 0.6018, 0.4863, 0.4704], ["Be", 0.6378, 0.6586, 0.3251], ["N", 0.4644, 0.1547, 0.3497], ["O", 0.8978, 0.2006, 0.373], ["N", 0.7125, 0.7742, 0.2689], ["O", 0.7066, 0.999, 0.7046], ["O", 0.0854, 0.9686, 0.2602], ["O", 0.5116, 0.2059, 0.6931], ["Be", 0.777, 0.9409, 0.2954], ["Be", 0.0678, 0.5123, 0.2654], ["O", 0.566, 0.7927, 0.7724], ["N", 0.8672, 0.9353, 0.3634], ["N", 0.037, 0.4304, 0.8582], ["N", 0.225, 0.5327, 0.4064], ["Hf", 0.8495, 0.2244, 0.287], ["O", 0.618, 0.732, 0.4959], ["Hf", 0.993, 0.8705, 0.4016], ["O", 0.3387, 0.9303, 0.8532], ["Hf", 0.5959, 0.4398, 0.8344], ["Be", 0.2966, 0.4388, 0.6973], ["Hf", 0.703, 0.0487, 0.5803], ["O", 0.4541, 0.6092, 0.6679], ["Hf", 0.5693, 0.3503, 0.3915], ["N", 0.2942, 0.7424, 0.7295], ["Be", 0.4706, 0.1372, 0.7545], ["Be", 0.4325, 0.6826, 0.3355], ["O", 0.7379, 0.2358, 0.6386], ["O", 0.1115, 0.9447, 0.8059], ["O", 0.9225, 0.4347, 0.483], ["O", 0.8697, 0.2118, 0.7843], ["Be", 0.4743, 0.3201, 0.7073], ["N", 0.344, 0.5202, 0.5193], ["O", 0.6742, 0.005, 0.3046], ["O", 0.6764, 0.174, 0.5191], ["N", 0.3445, 0.8951, 0.4433], ["Hf", 0.8495, 0.9406, 0.6709], ["O", 0.6478, 0.1783, 0.2507], ["Hf", 0.1932, 0.1419, 0.7475], ["Hf", 0.9464, 0.2564, 0.6857], ["O", 0.9384, 0.8869, 0.6015], ["Hf", 0.2261, 0.3958, 0.341], ["Be", 0.9997, 0.5772, 0.5289], ["H", 0.2768, 0.586, 0.2302], ["H", 0.7982, 0.7748, 0.2512], ["H", 0.6377, 0.2531, 0.2338], ["H", 0.6472, 0.7501, 0.2334], ["H", 0.4922, 0.2136, 0.9052], ["H", 0.0555, 0.5282, 0.869], ["H", 0.133, 0.1684, 0.8619], ["H", 0.0025, 0.377, 0.8973]]}, "structure_after_r2scan": {"lattice_angstrom": [[11.0, 0.0, 0.0], [-5.5, 9.526, 0.0], [0.0, 0.0, 22.628]], "sites_fractional": [["Mo", 0.1989, 0.6026, 0.0596], ["S", 0.8628, 0.2669, 0.9926], ["S", 0.8654, 0.2684, 0.1307], ["Mo", 0.3643, 0.9358, 0.0607], ["S", 0.0308, 0.6031, 0.9916], ["S", 0.0324, 0.6023, 0.1289], ["Mo", 0.198, 0.1015, 0.0615], ["S", 0.8655, 0.7699, 0.9917], ["S", 0.8657, 0.7687, 0.1299], ["Mo", 0.3661, 0.4353, 0.0602], ["S", 0.0319, 0.1015, 0.9919], ["S", 0.0325, 0.1031, 0.1301], ["Mo", 0.5326, 0.7692, 0.0597], ["S", 0.2005, 0.4349, 0.9907], ["S", 0.1994, 0.436, 0.1286], ["Mo", 0.532, 0.2686, 0.0614], ["S", 0.1976, 0.9362, 0.9917], ["S", 0.1982, 0.9351, 0.1303], ["Mo", 0.6985, 0.6025, 0.0605], ["S", 0.3649, 0.2668, 0.9922], ["S", 0.365, 0.269, 0.1304], ["Mo", 0.8655, 0.9359, 0.0613], ["S", 0.5325, 0.6021, 0.991], ["S", 0.5313, 0.6021, 0.1292], ["Mo", 0.6976, 0.1007, 0.0617], ["S", 0.3657, 0.7712, 0.9911], ["S", 0.3663, 0.7693, 0.1283], ["Mo", 0.8647, 0.4357, 0.0608], ["S", 0.5322, 0.1018, 0.9931], ["S", 0.5299, 0.1006, 0.1304], ["Mo", 0.032, 0.7694, 0.0608], ["S", 0.6977, 0.4355, 0.9914], ["S", 0.6988, 0.4363, 0.1301], ["Mo", 0.032, 0.2684, 0.0605], ["S", 0.7005, 0.9366, 0.9918], ["S", 0.6973, 0.934, 0.1302], ["O", 0.4072, 0.4092, 0.8566], ["O", 0.2718, 0.9134, 0.5605], ["N", 0.8777, 0.8751, 0.4755], ["Hf", 0.5043, 0.8317, 0.6863], ["O", 0.4957, 0.8963, 0.5254], ["O", 0.8989, 0.1337, 0.5944], ["N", 0.7723, 0.5147, 0.6512], ["Hf", 0.7899, 0.7466, 0.5417], ["O", 0.9093, 0.6515, 0.5514], ["Be", 0.7086, 0.3698, 0.6131], ["Hf", 0.4845, 0.6883, 0.5688], ["O", 0.1202, 0.1785, 0.3368], ["N", 0.1509, 0.9906, 0.6931], ["O", 0.5283, 0.2261, 0.8747], ["Be", 0.2653, 0.2524, 0.621], ["O", 0.1657, 0.9233, 0.3538], ["O", 0.6039, 0.5805, 0.5824], ["Hf", 0.3072, 0.0698, 0.4152], ["N", 0.1224, 0.2264, 0.8189], ["Hf", 0.1328, 0.944, 0.6086], ["O", 0.0275, 0.2706, 0.4825], ["Hf", 0.7043, 0.8852, 0.4222], ["Be", 0.9176, 0.6289, 0.621], ["O", 0.5925, 0.3372, 0.5668], ["Be", 0.2113, 0.9651, 0.2837], ["N", 0.0664, 0.7282, 0.6536], ["Be", 0.3533, 0.683, 0.7786], ["Be", 0.2532, 0.7527, 0.2768], ["N", 0.7723, 0.38, 0.3896], ["O", 0.3655, 0.5434, 0.2962], ["N", 0.3725, 0.6727, 0.8535], ["Be", 0.4051, 0.8348, 0.871], ["O", 0.5653, 0.961, 0.8753], ["Hf", 0.1529, 0.4797, 0.4973], ["Be", 0.956, 0.1011, 0.3472], ["Hf", 0.1681, 0.6143, 0.6574], ["O", 0.4658, 0.2202, 0.4648], ["O", 0.0661, 0.3758, 0.2876], ["O", 0.5119, 0.9997, 0.6293], ["Hf", 0.0115, 0.0863, 0.5153], ["O", 0.5458, 0.0801, 0.7853], ["O", 0.0497, 0.5045, 0.5804], ["O", 0.7921, 0.0518, 0.4897], ["Be", 0.2432, 0.8299, 0.5029], ["O", 0.6733, 0.5351, 0.3305], ["Be", 0.0749, 0.0988, 0.2738], ["Hf", 0.8275, 0.2425, 0.448], ["N", 0.9961, 0.1586, 0.711], ["O", 0.2929, 0.5145, 0.7566], ["Hf", 0.1816, 0.708, 0.3955], ["O", 0.3229, 0.112, 0.7863], ["Be", 0.4793, 0.9409, 0.4599], ["O", 0.9791, 0.4457, 0.707], ["Be", 0.3983, 0.8965, 0.5813], ["O", 0.3891, 0.3846, 0.3902], ["Be", 0.5836, 0.459, 0.5396], ["Hf", 0.2564, 0.4539, 0.8399], ["O", 0.3502, 0.7426, 0.6105], ["N", 0.5596, 0.7025, 0.3766], ["O", 0.1287, 0.0573, 0.4496], ["Hf", 0.8601, 0.54, 0.3287], ["O", 0.8552, 0.9807, 0.8061], ["Be", 0.8819, 0.349, 0.8337], ["Hf", 0.8563, 0.8005, 0.8004], ["N", 0.6729, 0.664, 0.842], ["Hf", 0.4629, 0.5545, 0.4441], ["N", 0.6001, 0.4505, 0.7455], ["O", 0.5895, 0.9889, 0.4092], ["O", 0.9405, 0.6698, 0.7684], ["N", 0.1732, 0.14, 0.5754], ["O", 0.888, 0.4326, 0.2626], ["Be", 0.8725, 0.5114, 0.436], ["O", 0.1848, 0.4295, 0.6495], ["Be", 0.2419, 0.9879, 0.8336], ["O", 0.9218, 0.0866, 0.267], ["O", 0.1454, 0.6712, 0.4935], ["N", 0.9576, 0.6664, 0.4056], ["Be", 0.4943, 0.0641, 0.8546], ["O", 0.0883, 0.6486, 0.312], ["Be", 0.5384, 0.6984, 0.8319], ["Be", 0.5655, 0.2393, 0.5146], ["Hf", 0.827, 0.4817, 0.7367], ["O", 0.7792, 0.4061, 0.8198], ["O", 0.2107, 0.6238, 0.2316], ["Hf", 0.6428, 0.5974, 0.6792], ["N", 0.3383, 0.3206, 0.6837], ["Be", 0.9603, 0.1534, 0.7918], ["O", 0.3607, 0.775, 0.3338], ["N", 0.6671, 0.8622, 0.6093], ["N", 0.7895, 0.7804, 0.7128], ["Hf", 0.6818, 0.0123, 0.8015], ["Be", 0.5868, 0.1461, 0.659], ["Hf", 0.1356, 0.8218, 0.7368], ["O", 0.3205, 0.9184, 0.2653], ["Hf", 0.5003, 0.0052, 0.3187], ["O", 0.6055, 0.4964, 0.472], ["Be", 0.6338, 0.6557, 0.3229], ["N", 0.4588, 0.1592, 0.3509], ["O", 0.8839, 0.1923, 0.3693], ["N", 0.6987, 0.7653, 0.2642], ["O", 0.696, 0.0051, 0.7079], ["O", 0.1359, 0.0198, 0.2479], ["O", 0.504, 0.1962, 0.6944], ["Be", 0.7771, 0.9337, 0.2908], ["Be", 0.066, 0.515, 0.2673], ["O", 0.5399, 0.7867, 0.7713], ["N", 0.8567, 0.9264, 0.3586], ["N", 0.0427, 0.44, 0.8649], ["N", 0.2175, 0.5323, 0.4091], ["Hf", 0.8473, 0.2234, 0.2828], ["O", 0.6092, 0.7381, 0.4937], ["Hf", 0.9847, 0.873, 0.4018], ["O", 0.3324, 0.9322, 0.8612], ["Hf", 0.5959, 0.448, 0.8359], ["Be", 0.32, 0.4666, 0.6917], ["Hf", 0.6912, 0.0536, 0.569], ["O", 0.4619, 0.6209, 0.6661], ["Hf", 0.5622, 0.35, 0.39], ["N", 0.2923, 0.76, 0.7273], ["Be", 0.4539, 0.1248, 0.7555], ["Be", 0.4249, 0.6758, 0.336], ["O", 0.7363, 0.2424, 0.6302], ["O", 0.0831, 0.9074, 0.8152], ["O", 0.9207, 0.4446, 0.4837], ["O", 0.8496, 0.2055, 0.8097], ["Be", 0.4792, 0.32, 0.7056], ["N", 0.3438, 0.5201, 0.5206], ["O", 0.6758, 0.9995, 0.2952], ["O", 0.6668, 0.1838, 0.5076], ["N", 0.3197, 0.8995, 0.4412], ["Hf", 0.8449, 0.9614, 0.669], ["O", 0.6428, 0.1854, 0.2633], ["Hf", 0.1879, 0.1655, 0.7401], ["Hf", 0.9806, 0.2938, 0.6556], ["O", 0.9299, 0.8999, 0.595], ["Hf", 0.2197, 0.3948, 0.3432], ["Be", 0.9955, 0.5755, 0.5315], ["H", 0.2757, 0.5883, 0.2363], ["H", 0.7661, 0.749, 0.2391], ["H", 0.622, 0.2588, 0.2547], ["H", 0.6197, 0.7465, 0.2355], ["H", 0.4566, 0.2126, 0.9029], ["H", 0.0645, 0.537, 0.879], ["H", 0.1262, 0.1757, 0.8561], ["H", 0.0241, 0.3842, 0.9033]]}, "definitions": "The barrier for holes is the channel's valence edge less the insulator's, and that for electrons is the insulator's conduction edge less the channel's. By our own rule, the glass's valence edge passes over one filled level for every 20 anions, which in oxides usually puts it 0.2 to 0.7 eV under the highest, and with nitrogen can put it further. Its conduction edge passes over up to as many empty levels that are spread over fewer than ten atoms.", "run_times": ["r²SCAN and HSE06 on the channel in our DFT code, 2 runs (3 to 12 atoms): 8 to 30 s each on 16 vCPUs (AMD EPYC, Intel Xeon).", "melt, quench and vibrations of the glass with PET-MAD, 6 runs (120 atoms): 2,384 to 2,789 s each on 4 vCPUs (AMD EPYC).", "r²SCAN relaxation of the glass in our DFT code, 6 runs (120 atoms): 161 to 2,088 s each on 16 vCPUs (AMD EPYC, Intel Xeon).", "levels of the glass in our DFT code, once with HSE06 and twice with dielectric-dependent PBE0, 6 runs (120 atoms): 482 to 999 s each on 16 vCPUs (AMD EPYC, Intel Xeon).", "melt and quench of the film with PET-MAD, 16 runs (145 atoms): 2,393 to 2,933 s each on 4 vCPUs (AMD EPYC).", "relaxation of the sheet on the film with PET-MAD and D3, 16 runs (181 atoms): 491 to 1,113 s each on 4 vCPUs (AMD EPYC).", "r²SCAN+rVV10 relaxation of the stack in our DFT code, 16 runs (181 atoms): 78 to 226 s each on 16 vCPUs (AMD EPYC, Intel Xeon)."]}